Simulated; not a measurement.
{"formula": "BaIn2(P2O7)2", "space_group": "C2/c", "property": "elastic stiffness", "method": {"name": "r²SCAN, from the stresses under strains of about 1% with the atoms relaxed, at 0 K", "program": "dft", "known_error": "In our tests of r²SCAN on semiconductors and insulators without moments, the bulk modulus was typically 6% from the measured one (167 crystals), and the shear modulus 4%, mostly too high (57)."}, "notes": ["The constants are the independent ones, in Voigt's notation, with x along a and y in the plane of a and b.", "The first three moduli are a polycrystal's, as Hill's means of Reuss's and Voigt's bounds, and they give the sound speeds and the Debye temperature. The hydrostatic bulk modulus is a single crystal's, in the limit of zero pressure. The minimum conductivity is Cahill's estimate of what vibrations alone would carry in the same solid fully disordered, at high temperature, and isn't the crystal's.", "An elastically stable crystal can still have unstable vibrations.", "The remaining notes are on the crystal's structure and ground state.", "The gap in r²SCAN is typically 20 to 30% too narrow, by our tests."], "values": {"bulk_modulus_GPa": 57.4, "shear_modulus_GPa": 41.1, "young_modulus_GPa": 99.5, "poisson_ratio": 0.21, "elastically_stable": true, "elastic_constants_GPa": {"C11": 160, "C12": 30.0, "C13": 35.0, "C22": 105, "C23": 23.5, "C33": 98.1, "C44": 26.6, "C55": 55.2, "C66": 45.9, "C15": 3.2, "C25": 12.1, "C35": 13.3, "C46": 10.5}, "density_g_per_cm3": 4.21, "hydrostatic_bulk_modulus_GPa": 54.7, "bulk_modulus_bounds_GPa": [54.7, 60.1], "shear_modulus_bounds_GPa": [38.3, 43.9], "universal_anisotropy_index": 0.83, "bulk_over_shear_modulus": 1.4, "young_moduli_along_x_y_z_GPa": [143, 95.0, 85.5], "linear_compressibilities_along_x_y_z_per_TPa": [3.25, 7.24, 7.79], "longitudinal_sound_speed_km_per_s": 5.16, "transverse_sound_speed_km_per_s": 3.12, "mean_sound_speed_km_per_s": 3.45, "debye_temperature_K": 433, "minimum_lattice_thermal_conductivity_W_per_m_K": 1.1}, "structure": {"cell": {"a": 10.946, "b": 10.685, "c": 9.914, "beta": 103.54}, "sites": [["Ba", "4c", 0.25, 0.25, 0], ["In", "4a", 0, 0, 0], ["In", "4e", 0, 0.4462, 0.25], ["P", "8f", 0.0559, 0.309, 0.5605], ["P", "8f", 0.2245, 0.0449, 0.3002], ["O", "8f", 0.0158, 0.1785, 0.5941], ["O", "8f", 0.0373, 0.402, 0.9017], ["O", "8f", 0.0683, 0.3198, 0.4129], ["O", "8f", 0.1347, 0.0863, 0.1666], ["O", "8f", 0.1637, 0.0143, 0.418], ["O", "8f", 0.187, 0.4386, 0.2143], ["O", "8f", 0.1905, 0.3301, 0.6639]], "relaxed_in": "r²SCAN", "starting_structure": "a calculated one from the Materials Project"}, "ground_state": {"method": "r²SCAN", "program": "dft", "energy_above_hull_meV_per_atom": 0, "magnetic_order": "none"}, "run_times": {"this_property": ["r²SCAN relaxation in a fixed cell for the elastic constants, 9 runs (42 atoms, 45 k-points): from 22 s (2 steps) to 60 s (6 steps) on 16 vCPUs (AMD EPYC), summing to 6.7 min."]}}